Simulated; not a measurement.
{"formula": "C10H11BrO", "space_group": "P2_1", "property": "electric field gradients and quadrupole couplings", "method": {"name": "r²SCAN+rVV10", "program": "dft", "known_error": "In our tests on 74 crystals, 83 quadrupole couplings of various elements lay typically 10% from the measured ones, and within 25% four times in five, though small ones can be far off."}, "notes": ["The gradients are for atoms at rest. Vzz is the tensor's principal value of largest size. A coupling is the size of eQVzz/h, for the isotope's tabulated quadrupole moment Q (Stone, IAEA, INDC(NDS)-0833, 2021). A site's number counts its element's sites in the structure's order.", "Our tests had no ²H. Where water or a CH₃, NH₃ or NH₄ group turns, a measured coupling is an average, and can be far smaller.", "The remaining notes are on the crystal's structure and ground state.", "In a crystal of molecules, the gap in r²SCAN+rVV10 was typically 35 to 45% narrower than by G₀W₀ in our tests."], "caution": "Some of these results are doubtful; see the notes after them.", "structure": {"cell": {"a": 7.619, "b": 5.077, "c": 11.485, "beta": 102.4}, "sites": [["C", "2a", 0.0269, 0, 0.124], ["C", "2a", 0.0922, 0.3072, 0.2868], ["C", "2a", 0.0857, 0.8939, 0.7385], ["C", "2a", 0.1417, 0.1045, 0.6606], ["C", "2a", 0.1486, 0.1109, 0.2191], ["C", "2a", 0.1497, 0.588, 0.9023], ["C", "2a", 0.2087, 0.7852, 0.8349], ["C", "2a", 0.3426, 0.1008, 0.6659], ["C", "2a", 0.4031, 0.8689, 0.8655], ["C", "2a", 0.4468, 0.1038, 0.7937], ["H", "2a", 0.0681, 0.8453, 0.0707], ["H", "2a", -0.0078, 0.7587, 0.4892], ["H", "2a", 0.1154, 0.2991, 0.6958], ["H", "2a", 0.1861, 0.3921, 0.3618], ["H", "2a", 0.2441, 0.5018, 0.9772], ["H", "2a", 0.2867, 0.0436, 0.2424], ["H", "2a", 0.3799, 0.263, 0.6144], ["H", "2a", 0.4079, 0.2869, 0.8322], ["H", "2a", 0.4088, 0.6141, 0.2026], ["H", "2a", 0.441, 0.9137, 0.9609], ["H", "2a", 0.4871, 0.7017, 0.8513], ["O", "2a", 0.0393, 0.0819, 0.5429], ["Br", "2a", 0.407, 0.7871, 0.5803]], "relaxed_in": "r²SCAN+rVV10", "starting_structure": "a measured one from the Crystallography Open Database"}, "values": {"sites": {"C1": {"Vzz_1e21_V_per_m2": 3.1, "asymmetry": 0.07}, "C2": {"Vzz_1e21_V_per_m2": 3.2, "asymmetry": 0.1}, "C3": {"Vzz_1e21_V_per_m2": 2.47, "asymmetry": 0.39}, "C4": {"Vzz_1e21_V_per_m2": 3.15, "asymmetry": 0.3}, "C5": {"Vzz_1e21_V_per_m2": 2.93, "asymmetry": 0.15}, "C6": {"Vzz_1e21_V_per_m2": 2.42, "asymmetry": 0.35}, "C7": {"Vzz_1e21_V_per_m2": 2.64, "asymmetry": 0.36}, "C8": {"Vzz_1e21_V_per_m2": 4.78, "asymmetry": 0.13}, "C9": {"Vzz_1e21_V_per_m2": -0.46, "asymmetry": 0.79}, "C10": {"Vzz_1e21_V_per_m2": -0.68, "asymmetry": 0.8}, "H1": {"Vzz_1e21_V_per_m2": 2.87, "asymmetry": 0.06, "isotope": "2H", "quadrupole_coupling_size_MHz": 0.198, "highest_NQR_line_MHz": 0.152}, "H2": {"Vzz_1e21_V_per_m2": 3.32, "asymmetry": 0.2, "isotope": "2H", "quadrupole_coupling_size_MHz": 0.23, "highest_NQR_line_MHz": 0.183}, "H3": {"Vzz_1e21_V_per_m2": 2.51, "asymmetry": 0.07, "isotope": "2H", "quadrupole_coupling_size_MHz": 0.173, "highest_NQR_line_MHz": 0.133}, "H4": {"Vzz_1e21_V_per_m2": 2.85, "asymmetry": 0.04, "isotope": "2H", "quadrupole_coupling_size_MHz": 0.197, "highest_NQR_line_MHz": 0.15}, "H5": {"Vzz_1e21_V_per_m2": 2.86, "asymmetry": 0.06, "isotope": "2H", "quadrupole_coupling_size_MHz": 0.198, "highest_NQR_line_MHz": 0.151}, "H6": {"Vzz_1e21_V_per_m2": 2.9, "asymmetry": 0.05, "isotope": "2H", "quadrupole_coupling_size_MHz": 0.2, "highest_NQR_line_MHz": 0.153}, "H7": {"Vzz_1e21_V_per_m2": 2.72, "asymmetry": 0.03, "isotope": "2H", "quadrupole_coupling_size_MHz": 0.188, "highest_NQR_line_MHz": 0.142}, "H8": {"Vzz_1e21_V_per_m2": 2.7, "asymmetry": 0.02, "isotope": "2H", "quadrupole_coupling_size_MHz": 0.186, "highest_NQR_line_MHz": 0.141}, "H9": {"Vzz_1e21_V_per_m2": 2.73, "asymmetry": 0.03, "isotope": "2H", "quadrupole_coupling_size_MHz": 0.189, "highest_NQR_line_MHz": 0.143}, "H10": {"Vzz_1e21_V_per_m2": 2.75, "asymmetry": 0.03, "isotope": "2H", "quadrupole_coupling_size_MHz": 0.19, "highest_NQR_line_MHz": 0.144}, "H11": {"Vzz_1e21_V_per_m2": 2.72, "asymmetry": 0.04, "isotope": "2H", "quadrupole_coupling_size_MHz": 0.188, "highest_NQR_line_MHz": 0.143}, "O": {"Vzz_1e21_V_per_m2": -17.0, "asymmetry": 0.89, "isotope": "17O", "quadrupole_coupling_size_MHz": 10.6, "highest_NQR_line_MHz": 2.84}, "Br": {"Vzz_1e21_V_per_m2": 67.8, "asymmetry": 0.06, "Vzz_axis": "towards a neighbouring C", "isotope": "79Br", "quadrupole_coupling_size_MHz": 506, "highest_NQR_line_MHz": 253}}}, "ground_state": {"method": "r²SCAN+rVV10", "program": "dft", "energy_above_hull_meV_per_atom": 142, "magnetic_order": "none"}, "notes_on_the_results": {"notes": ["Among the atoms of Br, Vzz lies along 2 different directions.", "By Löwdin's projections, Br's p orbital along the axis of Vzz holds 1.27 electrons, and the two across it 1.95 each on average. These counts move charge from anions to cations, so they compare only between sites with like neighbours, and to about 0.03 electron. In our tests such counts followed large changes of a gradient, but not always those of about 10%.", "Where the asymmetry is near 1, Vzz's sign and axis say little."]}, "run_times": {"this_property": ["r²SCAN+rVV10 single point with electric field gradients (46 atoms, 96 k-points): 21 s on 16 vCPUs (AMD EPYC).", "r²SCAN+rVV10 single point (46 atoms, 96 k-points): 27 s on 16 vCPUs (AMD EPYC).", "Together these used 13 vCPU-minutes."]}}